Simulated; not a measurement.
{"formula": "IrSn", "space_group": "P6_3/mmc", "property": "phonon-limited electrical resistivity", "method": {"name": "Harmonic phonons and their coupling to the electrons by linear response in r²SCAN, without spin–orbit coupling, and then the Boltzmann equation, whose result our own script scales to the converged plasma energy", "program": "dft", "known_error": "In our tests it gave 0.35 to 1.6 times the measured resistivities of 37 compounds, and typically 0.85 times."}, "notes": ["The mesh of phonons stands for a supercell 11 Å wide. The electrons' smearing of 0.4 eV, with which the phonons were calculated, can hide a weak charge-density wave. For the sums over the Fermi surface, the phonons and their coupling were interpolated onto a much denser mesh.", "The resistivity that is given without an axis is the inverse of the conductivity's mean over directions, the mean free path is a mean too, and the plasma energy a root mean square.", "The wire is a square one along the best of three directions at right angles, whose walls scatter every electron diffusely. Wires in other directions may differ: in our two tests on cubic metals, they gave up to 7% more in NiAl, and about twice as much in ReO₃.", "Spin–orbit coupling is left out, which may matter with Ir.", "In our tests on 20 superconductors, λ in r²SCAN was typically 1.5 times the value inferred from experiment."], "values": {"resistivity_300K_microohm_cm": 9.8, "resistivity_by_axis_300K_microohm_cm": {"a": 8.0, "c": 18}, "resistivity_rise_300K_percent_per_K": 0.35, "resistivity_77K_microohm_cm": 2.0, "resistivity_of_8nm_wire_along_best_of_three_axes_300K_microohm_cm": 20, "current_weighted_mean_free_path_300K_nm": 12, "drude_lifetime_300K_fs": 12, "electronic_thermal_conductivity_by_wiedemann_franz_300K_W_per_m_K": 75, "plasma_energy_eV": 6.5, "plasma_energy_by_axis_eV": {"a": 7.0, "c": 5.3}, "root_mean_square_fermi_speed_1e6_m_per_s": 0.92, "states_of_both_spins_at_fermi_level_per_eV_per_atom": 0.37, "electron_phonon_coupling_lambda": 0.35, "transport_electron_phonon_coupling": 0.36, "phonon_energy_below_which_half_of_the_transport_coupling_lies_meV": 9.0, "phonon_energy_below_which_half_of_the_resistivity_at_77K_lies_meV": 8.1}, "structure": {"cell": {"a": 3.989, "c": 5.634}, "sites": [["Ir", "2a", 0, 0, 0], ["Sn", "2c", "1/3", "2/3", 0.25]], "relaxed_in": "r²SCAN", "starting_structure": "a measured one from the Crystallography Open Database"}, "ground_state": {"method": "r²SCAN", "program": "dft", "energy_above_hull_meV_per_atom": 0, "magnetic_order": "none"}, "notes_on_the_results": {"notes": ["In μΩ cm, the resistivity is 1207 times the transport coupling, λ_tr, over the square of the plasma energy in eV, times 0.98 for how fully 300 K excites the phonons, and times 0.96 for the rest: the current favours the states that scatter least, and the bands change within kT of the Fermi level. The rise with temperature and the value at 77 K are by Ziman's formula, which at 77 K lay 10 to 80% above the full Boltzmann equation in our tests.", "The mean free path isn't scaled to the converged plasma energy, and its convergence with the mesh for the Fermi surface wasn't checked. With an eighth of the points on the mesh for the Fermi surface, the resistivity comes out 2% higher, and changes by up to 2% along single directions, and the wire's differs by under 1%. The full mesh's density of states is within 3% of the converged one. The phonons' own mesh wasn't refined. At q = (0.5, 0, 0) and q = (0.5, 0, 0.5) in the reciprocal axes of the cell that is given, where a distortion would double the primitive cell, the phonons are merely interpolated, so an instability there could be missed."]}, "run_times": {"this_property": ["r²SCAN single point (4 atoms, 144 k-points): 8 s on 4 vCPUs (AMD EPYC 7R13).", "r²SCAN relaxation, 2 runs (4 atoms, 3 steps): 10 s (700 k-points) and 19 s (3,468 k-points) on 4 vCPUs (Intel Xeon).", "r²SCAN DFPT electron–phonon coupling with its ground state, Boltzmann resistivity and Eliashberg equations (4 atoms, 486 k-points, 18-point q-mesh, 9,216-point fine k- and q-mesh): 8.3 min on 16 vCPUs (AMD EPYC).", "Together these used 2.3 vCPU-hours."]}}